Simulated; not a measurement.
{"formula": "Ba2La2CoTe2O12", "space_group": "R-3", "property": "quasiparticle band gap", "method": {"name": "G₀W₀ from r²SCAN, without phonons or spin–orbit coupling, but for the values that name the coupling", "program": "VASP 6.6.1", "known_error": "In our tests on 16 magnetic insulators of 3d metals, G₀W₀ from r²SCAN missed the measured gap, mostly an optical one, by 0.35 eV on average and by 1.1 at worst, and was usually too narrow."}, "notes": ["The d orbitals of Co are filled as in the ground state, but neither r²SCAN nor G₀W₀ has a U.", "Whether the gap is direct is judged in the zone of the magnetic cell, which is twice as large as the crystal's primitive cell and folds its bands.", "Excitations within a partly filled d shell can absorb light far below this gap.", "VASP gives the quasiparticle levels, in the ground state's magnetic order, and our own scripts extrapolate them in k-points and basis and interpolate them between k-points.", "The remaining notes are on the crystal's structure and ground state.", "r²SCAN+U can choose the wrong magnetic order, or give one to a crystal that really has none."], "caution": "Some of these results are doubtful; see the notes after them.", "structure": {"cell": {"a": 5.721, "c": 27.725}, "sites": [["Ba", "6c", 0, 0, 0.1367], ["La", "6c", 0, 0, 0.2894], ["Co", "3a", 0, 0, 0], ["Te", "6c", 0, 0, 0.4147], ["O", "18f", -0.0042, 0.4576, 0.8846], ["O", "18f", 0.0289, 0.5768, 0.2958]], "relaxed_in": "r²SCAN+U (U = 2.3 eV on Co)", "starting_structure": "a calculated one from the Open Quantum Materials Database"}, "values": {"band_gap_eV": 3.55, "gap_type": "indirect, but nearly direct", "least_direct_gap_eV": 3.56, "numerical_error_eV": 0.19, "band_gap_with_spin_orbit_eV": 3.55, "band_gap_in_r²SCAN_eV": 1.78, "quasiparticle_weight_at_valence_top": 0.7, "quasiparticle_weight_at_conduction_bottom": 0.81}, "ground_state": {"method": "r²SCAN+U", "program": "our DFT code", "energy_above_hull_meV_per_atom": 0, "band_gap_eV": 3.2, "band_gap_with_spin_orbit_eV": 3.2, "magnetic_order": "antiferromagnetic"}, "notes_on_the_results": {"notes": ["Other k-points, in another valley or along a flat band, lie so near an edge in energy that whether the gap is direct is too close to tell.", "By their charge within the atoms' spheres, the states at the top are 75% Co d and 15% O p, and those at the bottom 28% O p, 23% Te s and 11% O s. An empty d level lies within the error of the bottom, so which kind of state is lowest is too close to tell. In these runs r²SCAN's own gap is 1.78 eV, and these two states lie 2.29 eV apart in it. The electrons' permittivity ε∞, in the RPA on r²SCAN's orbitals, is 4.0 on the finest mesh. The quasiparticles' weights Z are 0.70 at the top and 0.81 at the bottom.", "Convergence: meshes of 2 and 8 k-points, with the screening and the empty bands cut off at 100 eV, put the two edge states 3.64 eV apart. Extrapolating the mesh changes that by 0.00 eV, and extrapolating the basis by −0.08 eV. These steps are numerical, and only their sum is G₀W₀'s gap. The basis's effect was found on a coarse mesh, in the chemical cell with parallel spins, with cutoffs of up to 330 eV, and carried to these states by a fit on their orbitals. The gap's numerical error is about ±0.19 eV, mostly from the basis.", "With spin–orbit coupling and the spins along c, the gap is 3.55 eV. The shifts are those of like states in self-consistent r²SCAN+U, at the edges' k-points and others near them in energy. That run has a U of 4 eV, starts from the collinear filling of the d orbitals, and tries no other."]}, "run_times": {"this_property": ["VASP, G₀W₀@r²SCAN quasiparticle energies with ground states in r²SCAN+U and r²SCAN, 2 runs (100 eV screening cutoff, spin-polarised): 9.2 min (19 atoms, 4 k-points, 688 bands) and 46 min (38 atoms, 2 k-points, 1,376 bands) on 16 vCPUs (AMD EPYC).", "VASP, G₀W₀@r²SCAN quasiparticle energies with ground states in r²SCAN+U and r²SCAN, 3 runs (spin-polarised): from 75 min (19 atoms, 4 k-points, 2,592 bands, 260 eV screening cutoff) to 3.7 h (38 atoms, 2×2×2 k-mesh, 1,376 bands, 100 eV screening cutoff) on 32 vCPUs (AMD EPYC), summing to 7.5 h.", "VASP, r²SCAN+U band energies with and without spin–orbit coupling, including ground states in r²SCAN+U and r²SCAN (38 atoms, 2 k-points, spin-polarised): 3.3 h on 16 vCPUs (AMD EPYC).", "Together these used 308 vCPU-hours."]}}